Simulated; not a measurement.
{"formula": "Yb3AgO6", "space_group": "P-1", "property": "relaxed structure and formation energy", "method": {"name": "r²SCAN", "program": "our DFT code", "known_error": "On oxides and halides in our tests, it missed measured formation enthalpies by 0.07 eV per atom and volumes by 1% on average. Its competing phases and elements may have used any of our builds. Put on one zero, their energies agreed within 0.13 meV per atom in nine of ten, but about one magnetic run in fifty ended in another state."}, "notes": ["A learned potential took the relaxation's first steps, and DFT finished it. No distortion of lower symmetry was looked for, except any that an order of spins or orbitals brings, so the crystal may be unstable against one.", "The values with spin–orbit coupling rest on a further run, with no atom moved and the spins started along c. All the others leave it out. In our tests on six compounds, our DFT code and VASP differed by 0.01 eV per atom on average in the coupling's effect on the formation energy.", "The hull is built from a list of measured and predicted phases of these elements, in the same method. Most of those were relaxed by a learned potential and then loosely by DFT, which in a few left the potential's cell as it was.", "In our tests the cohesive energies of 22 transition metals missed by 0.4 eV per atom on average, and a compound carries its elements' errors in proportion.", "A label such as Yb1 counts that element's sites, in the structure's order.", "The formation energy is relative to fcc Ag, fcc Yb and O₂ molecules.", "Our list of phases has no other structure of this formula, so none was compared.", "r²SCAN binds trivalent Yb too weakly, by about 0.6 eV for each Yb atom beyond its usual error, and divalent YbCl₂ by 0.4, in our tests against measurement. It also puts Yb's filled 4f levels too high, which narrows the gap of a compound of divalent Yb or closes it.", "Its gap is called direct or indirect in the zone of the magnetic cell, which is twice as large as the crystal's primitive cell and folds its bands.", "Its two gaps alone don't show whether spin–orbit coupling has inverted the bands.", "Beside the open 4f shell of trivalent Ce, Eu or Yb, the gap in r²SCAN usually opens at the 4f levels, and was 4 to 8 times too narrow in our tests on five oxides.", "With spin–orbit coupling a gap in r²SCAN is usually too narrow, unless the bands are inverted, so it needn't be nearer the real one than the gap without.", "r²SCAN can choose the wrong magnetic order, or give one to a crystal that really has none."], "caution": "Some of these results are doubtful; see the notes after them.", "structure": {"cell": {"a": 3.494, "b": 5.466, "c": 6.932, "alpha": 89.9, "beta": 77.01, "gamma": 88.86}, "sites": [["Ag", "1a", 0, 0, 0], ["Yb", "1b", 0, 0, 0.5], ["Yb", "2i", 0.3836, 0.5316, 0.765], ["O", "2i", 0.13, 0.2012, 0.2158], ["O", "2i", 0.1721, 0.6819, 0.1047], ["O", "2i", 0.4774, 0.256, 0.5307]], "relaxed_in": "r²SCAN", "before_relaxation": {"source": "a guess, made by putting other elements into another crystal's structure, and relaxing or resizing it with learned potentials", "space_group": "P-1", "cell": {"a": 3.472, "b": 5.468, "c": 6.952, "alpha": 89.54, "beta": 77.15, "gamma": 88.69}, "sites": [["Ag", "1a", 0, 0, 0], ["Yb", "1b", 0, 0, 0.5], ["Yb", "2i", 0.3854, 0.5313, 0.7652], ["O", "2i", 0.1307, 0.1981, 0.2154], ["O", "2i", 0.1718, 0.6803, 0.1043], ["O", "2i", 0.4752, 0.2566, 0.5318]]}}, "values": {"formation_energy_eV_per_atom": -2.642, "energy_above_hull_meV_per_atom": 0, "cohesive_energy_eV_per_atom": 5.24, "band_gap_eV": 0.47, "gap_is_direct": false, "least_direct_gap_eV": 0.52, "density_g_per_cm3": 9.31, "volume_Å3_per_atom": 12.9, "magnetic_order": "antiferromagnetic", "kind_of_order_is_decided_in_this_method": false, "net_moment_μB_per_formula_unit": 0.0, "formation_energy_with_spin_orbit_eV_per_atom": -2.681, "band_gap_with_spin_orbit_eV": 0.29, "dimensions_of_bonding": 3, "is_polar": false, "nearest_neighbours_Å": {"Ag–O": 2.0, "Yb–O": 2.18}, "neighbours": {"Ag": "4 O (2 at 2.00 and 2 at 2.02 Å) [AgO₄ square, angles 86 to 94°]", "Yb1": "6 O (2 at 2.22 and 4 at 2.25 Å) [YbO₆ octahedron, angles 76 to 104°]", "Yb2": "7 O at 2.18 to 2.44 Å", "O1": "1 Ag at 2.00 Å and 3 Yb (1 at 2.22, 1 at 2.27 and 1 at 2.29 Å)", "O2": "1 Ag at 2.02 Å and 3 Yb (1 at 2.27, 1 at 2.29 and 1 at 2.44 Å)", "O3": "4 Yb (1 at 2.18, 2 at 2.25 and 1 at 2.31 Å)"}, "shortest_distances_of_other_pairs_Å": {"Ag–Yb": 3.15, "Ag–Ag": 3.49, "Yb–Yb": 3.49}, "lowest_mixture_of_other_formulas": [{"formula": "Yb2O3", "space_group": "Ia-3", "share_of_atoms": 0.75, "formation_energy_eV_per_atom": -3.469, "structure_is_from": "the Materials Project"}, {"formula": "AgO", "space_group": "P2_1/c", "share_of_atoms": 0.2, "formation_energy_eV_per_atom": -0.156, "structure_is_from": "the Materials Project"}, {"formula": "O2", "space_group": "C2/m", "share_of_atoms": 0.05, "formation_energy_eV_per_atom": -0.028, "structure_is_from": "the Materials Project"}], "energy_above_that_mixture_meV_per_atom": -8}, "notes_on_the_results": {"notes": ["Through its 4 O, Ag shares edges with 2 Yb, and corners with 8 Yb. Through its 6 O, Yb1 shares edges with 6 Yb, and corners with 2 Ag and 4 Yb (Yb–O–Yb 118 to 121°). Through its 7 O, Yb2 shares edges with 1 Ag and 7 Yb, and corners with 3 Ag and 2 Yb.", "The relaxed crystal is itself among the listed phases, one built by analogy with a form of Gd₃AuO₆.", "The magnetic order is undecided, since the lowest states are too close to rank with confidence.", "The gap depends on the order: in r²SCAN and on the same k-points, another state, with a net moment of 1.0 μB per formula unit, has a gap that is 0.06 eV narrower."]}, "run_times": {"relaxation_and_ground_state": ["The learned potential PET-MAD, first guess at the structure, which DFT may not use (10 atoms): 16 s on 4 vCPUs (AMD EPYC).", "Our DFT code, r²SCAN single point, 2 runs (10 atoms): 24 s (162 k-points, light settings) and 37 s (72 k-points, spin-polarised) on 4 vCPUs (Intel Xeon).", "Our DFT code, r²SCAN single point, 27 runs (spin-polarised): from 5 s (10 atoms, 162 k-points, light settings) to 83 s (10 atoms, 352 k-points) on 16 vCPUs, summing to 12 min.", "Our DFT code, r²SCAN relaxation (10 atoms, 128 k-points, spin-polarised, 6 steps): 24 s on 16 vCPUs (Intel Xeon).", "Our DFT code, r²SCAN single point with band energies, 3 runs (20 atoms, spin-polarised): from 14 s (56 k-points, bands at 14 k-points) to 57 s (176 k-points, bands at 37 k-points) on 16 vCPUs, summing to 1.8 min.", "Our DFT code, r²SCAN+SOC single point with band energies, 2 runs (20 atoms, 56 k-points): 52 s (with a search for the band edges over many further k-points) and 1.7 min (bands at 14 k-points) on 16 vCPUs.", "Together these used 4.6 vCPU-hours."]}}